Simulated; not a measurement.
{"formula": "Cu2MoS4", "space_group": "P-42m", "property": "Pockels effect", "method": {"name": "r²SCAN perturbation theory for χ⁽²⁾, the Raman tensors and the Born charges, and r²SCAN+rVV10 finite displacements for the vibrations at Γ, in a clamped cell at 0 K and at low optical frequency", "program": "The DFT code, with our own scripts for combining those by Veithen, Gonze and Ghosez's formula", "known_error": "In our tests on three crystals whose gaps in r²SCAN are under 1.5 eV, CdSe's r was 0.9 times the measured one, GaAs's 1.4 times, and CuCl's had the wrong sign."}, "notes": ["r is in Voigt's notation, with x, y and z along a, b and c. Symmetry gives the entries that aren't listed, and all change sign in the inverted crystal.", "Each largest value is over all polarisations of the light and directions of the field. The field's sense, which isn't given, is the one that makes r positive, and its parts' signs follow that.", "A field E changes the refractive index n by −n³rE/2.", "Copper's filled 3d levels lie too high in r²SCAN, which often makes the gap far too narrow, so the electrons' response may be several times too large.", "A direction in square brackets is a lattice vector's.", "The remaining notes are on the crystal's structure and ground state.", "r²SCAN+rVV10 puts Cu's and Ag's filled d levels too high, so such a compound's gap is typically 0.6 to 1.1 eV too narrow, and can close."], "values": {"largest_r_pm_per_V": 1.27, "largest_n3r_pm_per_V": 18.7, "largest_n3r_over_the_permittivity_along_the_field_pm_per_V": 2.72, "of_the_largest_r": {"light_polarised": "at θ = 47° from z and φ = 45° from x", "field": "at θ = 76° from z and φ = 45° from x", "electrons_part_pm_per_V": 1.38, "ions_part_pm_per_V": -0.1, "clamped_permittivity_along_the_field": 7.5, "vibrations_that_give_most": [{"frequency_cm-1": 458, "part_pm_per_V": -0.11, "kinetic_energy": "64% on S and 33% on Mo"}, {"frequency_cm-1": 107, "part_pm_per_V": 0.08, "kinetic_energy": "62% on Cu and 31% on S"}, {"frequency_cm-1": 280, "part_pm_per_V": -0.06, "kinetic_energy": "81% on S and 12% on Cu"}]}, "of_the_largest_n3r": {"light_polarised": "along [111]", "field": "at θ = 71° from z and φ = 45° from x", "refractive_index": 2.485, "r_pm_per_V": 1.22, "electrons_part_pm_per_V": 1.34, "ions_part_pm_per_V": -0.12, "vibrations_that_give_most": [{"frequency_cm-1": 458, "part_pm_per_V": -0.1, "kinetic_energy": "64% on S and 33% on Mo"}, {"frequency_cm-1": 117, "part_pm_per_V": -0.07, "kinetic_energy": "42% on Mo, 34% on S and 24% on Cu"}]}, "of_the_largest_n3r_over_the_permittivity": {"light_polarised": "at θ = 63° from z and φ = 45° from x", "field": "at θ = 42° from z and φ = 45° from x", "refractive_index": 2.547, "r_pm_per_V": 1.02, "electrons_part_pm_per_V": 1.22, "ions_part_pm_per_V": -0.2, "clamped_permittivity_along_the_field": 6.2, "vibrations_that_give_most": [{"frequency_cm-1": 117, "part_pm_per_V": -0.19, "kinetic_energy": "42% on Mo, 34% on S and 24% on Cu"}, {"frequency_cm-1": 458, "part_pm_per_V": -0.06, "kinetic_energy": "64% on S and 33% on Mo"}]}, "r_pm_per_V": {"r41": -1.24, "r63": -0.58}, "electrons_parts_pm_per_V": {"r41": -1.31, "r63": -0.85}, "ions_parts_pm_per_V": {"r41": 0.07, "r63": 0.27}, "refractive_indices_for_light_polarised": {"across c": 2.687, "along c": 2.17}}, "structure": {"cell": {"a": 5.36, "c": 5.166}, "sites": [["Cu", "2e", 0.5, 0, 0], ["Mo", "1a", 0, 0, 0], ["S", "4n", 0.2404, 0.2404, 0.2494]], "relaxed_in": "r²SCAN+rVV10", "starting_structure": "a calculated one from the Alexandria database"}, "ground_state": {"method": "r²SCAN+rVV10", "program": "dft", "energy_above_hull_meV_per_atom": 75, "magnetic_order": "none"}, "notes_on_the_results": {"notes": ["The electrons' response keeps r²SCAN's own gap, which is about 1.3 eV on its k-mesh, though a mesh can miss the band edges. The cell is clamped, as above its acoustic resonances, so the part that a piezoelectric strain adds is left out.", "The remaining notes are on the crystal's structure and ground state.", "Another structure of this formula, one built by analogy with a form of Cu₂WS₄, in space group I-42m, lies 7 meV per atom below the crystal."]}, "run_times": {"this_property": ["r²SCAN DFPT Raman tensors and χ⁽²⁾ with their ground state (7 atoms, 5×5×5 k-mesh, further k-points of its own for the field's response): 50 s on 16 vCPUs (Intel Xeon).", "r²SCAN+rVV10 finite-difference Γ-point phonons with their ground state (7 atoms, 96 k-points): 15 s on 16 vCPUs (AMD EPYC).", "r²SCAN DFPT permittivity and Born charges with their ground state (7 atoms, 96 k-points, further k-points of its own for the field's response): 29 s on 4 vCPUs (AMD EPYC).", "Together these used 19 vCPU-minutes."]}}